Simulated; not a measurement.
{"formula": "U2Co3Si", "space_group": "P6_3/mmc", "property": "altermagnetism and spin splitting", "method": {"name": "r²SCAN", "program": "dft", "known_error": "Its classing of a given order agreed with a second analysis for all 137 antiferromagnets in our tests, so it is as sure as the calculated order and structure."}, "notes": ["The values leave out spin–orbit coupling.", "The remaining notes are on the crystal's structure and ground state.", "A partly filled 5f shell has several states in r²SCAN, and a calculation can end in one that is up to 0.1 eV per atom above the lowest, with another gap and another ranking of the magnetic orders. In our tests, r²SCAN's volumes for metals with moments on uranium ran from 4% too small to 7% too large.", "The moments on uranium are the spins alone, without the orbital moment, which opposes the spin and is usually as large or larger. The real moments on uranium, and their order, may be quite different, and in many such metals they vanish.", "DFT can miss strong correlation in the 5f bands of uranium, so the real states at the Fermi level may be quite different.", "r²SCAN can give a metal moments that are too large, or that the real one lacks, and can choose the wrong order."], "caution": "The crystal's structure or ground state is in some doubt; see the notes after the results.", "values": {"is_altermagnet": false, "largest_spin_moment_within_a_sphere_μB": 0.9, "best_other_order_less_best_altermagnet_meV_per_magnetic_atom": -15}, "structure": {"cell": {"a": 5.134, "c": 7.396}, "sites": [["U", "4f", "1/3", "2/3", 0.0737], ["Co", "6h", 0.8323, 0.6646, 0.25], ["Si", "2a", 0, 0, 0]], "relaxed_in": "r²SCAN", "starting_structure": "a calculated one from the Materials Project"}, "ground_state": {"method": "r²SCAN", "program": "dft", "energy_above_hull_meV_per_atom": 0, "magnetic_order": "antiferromagnetic"}, "notes_on_the_results": {"notes": ["In the calculated order, spins are parallel out to 2.61 Å, and opposed in all of the U–U pairs at 3.16 Å. The real crystal's pattern can be another.", "It isn't an altermagnet, since an inversion takes one spin's atoms to the other's, which makes the two spins' bands the same at every k-point. Of the orders that were searched, the best altermagnet lies 15 meV per U higher. That compares the best order of each sort on the structure and k-points of the search's rougher runs, and so leaves out what each gains by relaxing.", "The remaining notes are on the crystal's structure and ground state.", "Against the structure on which the magnetic orders were first compared, the lowest one's relaxation strains the crystal by up to 1.0% and shifts atoms by up to 0.07 Å."]}}